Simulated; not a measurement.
{"formula": "HoRh4B4", "space_group": "P4_2/nmc", "property": "plasma frequency and Fermi velocity", "method": {"name": "r²SCAN", "program": "Our DFT code and BoltzTraP2 26.3.1", "known_error": "In our tests on 28 metals, its plasma frequencies missed the measured ones by 13% in the median and were mostly too high, most of all in the magnets Fe and FeSn, at 1.7 and 2.6 times the measured."}, "notes": ["BoltzTraP2 interpolated the bands from 1629 irreducible k-points. The sums over the Fermi surface are at 300 K, without spin–orbit coupling. The plasma frequency is Drude's, unscreened. All electrons are taken to have one mean free path λ, which isn't calculated. Correlations that make electrons heavier are left out.", "The remaining notes are on the crystal's structure and ground state.", "Ho is calculated as trivalent, with its 4f electrons held in the core, so their moment and levels are left out. Its PAW file is pslibrary's, regenerated with an added f projector that was set by agreement with VASP."], "structure": {"origin_choice": 2, "cell": {"a": 5.3, "c": 7.398}, "sites": [["Ho", "2a", 0.75, 0.25, 0.75], ["Rh", "8g", 0.25, 0.5015, 0.6041], ["B", "8g", 0.25, 0.0801, 0.8995]], "relaxed_in": "r²SCAN", "starting_structure": "a calculated one from the Materials Project"}, "values": {"plasma_frequency_eV": 3.8, "rms_fermi_velocity_1e5_m_per_s": 3.68, "resistivity_times_mean_free_path_1e-16_ohm_m2": 13.6, "lowest_plasma_frequency_eV": 3.26, "highest_plasma_frequency_eV": 4.04, "resistivity_times_mean_free_path_along_best_axis_1e-16_ohm_m2": 12.5, "resistivity_times_mean_free_path_along_worst_axis_1e-16_ohm_m2": 16.4}, "ground_state": {"method": "r²SCAN", "program": "our DFT code", "energy_above_hull_meV_per_atom": 16, "magnetic_order_without_4f_moments": "none"}, "notes_on_the_results": {"notes": ["The plasma frequency is 4.04 eV in the ab plane and 3.26 along c, with a root mean square of 3.80. On their own k-mesh, these sums have 0.47 states per eV and atom at the Fermi level.", "The resistivity times λ is 12.5 × 10⁻¹⁶ Ω m² in the ab plane and 16.4 along c, with a harmonic mean of 13.6."]}, "run_times": {"this_property": ["Our DFT code, r²SCAN single point with band energies, 10 runs (18 atoms, 216 k-points): from 12 s (bands at 50 k-points) to 46 s (bands at 814 k-points) on 16 vCPUs (AMD EPYC), summing to 4.2 min.", "BoltzTraP2, band interpolation and Boltzmann transport, 5 runs (18 atoms, 6 bands): from 3 s (50 irreducible k-points) to 18 s (1,629 irreducible k-points) on 4 vCPUs (Intel Xeon), summing to 32 s.", "Together these used 70 vCPU-minutes."]}}